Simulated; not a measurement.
{"formula": "SrHfN2", "space_group": "R-3m", "property": "orbital make-up of the electronic states", "method": {"name": "r²SCAN, with Löwdin's projections of the states", "program": "our DFT code", "known_error": "In our tests on 61 crystals, our DFT code and VASP agreed within 0.05 eV on a centre and 1 point on a share nine times in ten, but another choice of orbitals often changes a share by 10 to 60% of itself, and typically moves a centre by 0.1 eV, or by 0.3 for an early metal's d and 0.7 for a metal's p."}, "notes": ["Our DFT code projects the states on free atoms' orbitals, made orthogonal by Löwdin's method, and our own script averages over energy, so counts and shares are approximate.", "A shell's centre is the mean energy of the middle 80% of its filled states, over all its element's atoms, and its marks are the means around their 10% and 90% points. Its count includes its share of the bonds, so a formally empty shell has one too.", "What a shell has below the lowest energy that is counted, as in the 2s bands of N, O and F, is left out, so its count can be short.", "Energies are from the valence-band top, and states are counted down to −12 eV. A shell may have gaps between its marks, so its centre is a mean and needn't be a level. Weight in a distant band can pull a mark far out, and the centre too.", "The shares of the highest filled and the lowest empty state are means over any states that are degenerate with them. Those within 0.3 eV can differ, since a flatter band nearby can outweigh that state.", "The rest of the states lies in shells that aren't named, such as most elements' outer s, or in no orbital, as between the atoms. Most metals' empty p shells aren't projected on, so their neighbours' counts and shares take in part of that weight.", "The empty d shell of Sr is projected on for the shares, and not for the counts.", "The d shell of Sr is wide enough to take in part of the neighbours' states, so its weight in the filled states can be too high.", "These states are calculated without spin–orbit coupling, which would split Hf 5d.", "The remaining notes are on the crystal's structure and ground state.", "A real form can lie above another if it is made at high pressure or temperature. DFT can also misrank two forms, as r²SCAN puts rutile above anatase, and hcp Co above bcc."], "caution": "The crystal's structure or ground state is in some doubt; see the notes after the results.", "structure": {"cell": {"a": 3.341, "c": 17.712}, "sites": [["Sr", "3a", 0, 0, 0], ["Hf", "3b", 0, 0, 0.5], ["N", "6c", 0, 0, 0.2328]], "relaxed_in": "r²SCAN", "starting_structure": "a calculated one from the Materials Project"}, "values": {"filled_shells": {"Hf 5d": {"electrons_per_atom": 2.0, "centre_eV": -2.77, "lower_mark_eV": -4.1, "upper_mark_eV": -1.5}, "N 2p": {"electrons_per_atom": 4.4, "centre_eV": -2.17, "lower_mark_eV": -3.7, "upper_mark_eV": -0.8}}, "shares_within_0.3_eV_of_the_valence_band_top_percent": {"N 2p": 92, "Hf 5d": 3, "Sr 4d": 2, "the rest": 3}, "shares_within_0.3_eV_of_the_conduction_band_bottom_percent": {"Sr 4d": 51, "Hf 5d": 38, "N 2p": 8, "the rest": 2}, "shares_of_the_highest_filled_state_percent": {"N 2p": 97, "the rest": 3}, "shares_of_the_lowest_empty_state_percent": {"Sr 4d": 55, "Hf 5d": 40, "N 2p": 3, "the rest": 2}}, "ground_state": {"method": "r²SCAN", "program": "our DFT code", "energy_above_hull_meV_per_atom": 17, "magnetic_order": "none"}, "notes_on_the_results": {"notes": ["The remaining notes are on the crystal's structure and ground state.", "The crystal lies 17 meV per atom above another structure of this formula, one from the Materials Project in space group P4/nmm.", "At its size, the gap in r²SCAN is typically 20 to 40% too narrow, by our tests, and can be under half the real one."]}, "run_times": {"this_property": ["Our DFT code, r²SCAN single point with density of states, 2 runs (4 atoms, 10×10×10 k-mesh, 19×19×19 k-mesh for the density of states): 26 to 27 s each on 4 vCPUs (AMD EPYC).", "Of these, the runs added for the analysis of the shells (methods run: r²SCAN) used 1.8 vCPU-minutes.", "Of these, the runs added for the analysis of the band edges (methods run: r²SCAN) used 1.7 vCPU-minutes.", "A calculation may also rest on runs that weren't added for it."]}}